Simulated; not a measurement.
{"formula": "K2ZnSn2Se6", "space_group": "P4/ncc", "property": "Mössbauer parameters", "of": {"nucleus": "119Sn"}, "method": {"name": "r²SCAN+rVV10", "program": "dft", "known_error": "In our tests its isomer shifts missed 27 measured ones by 0.12 mm/s on average, and its splittings were typically a quarter off, and too large for tin(II)."}, "notes": ["The parameters are for atoms at rest. Velocities are for the γ ray of 23.87 keV. The splitting has the sign of eQVzz, for the excited level's tabulated quadrupole moment Q of −132 mb (Stone, IAEA, INDC(NDS)-0833, 2021).", "The isomer shift is against CaSnO₃ or SnO₂, from the density at the nucleus by a straight line that is fitted to the measured shifts of 27 sites. How well it ranks similar crystals hasn't been tested.", "Spin–orbit coupling is left out, which can move the gradients at and beside Sn. In our tests it moved some heavy elements' by next to nothing, and Bi's in Bi₂Se₃ by over half.", "The remaining notes are on the crystal's structure and ground state.", "The gap in r²SCAN+rVV10 is typically 20 to 30% too narrow, by our tests."], "values": {"sites": {"Sn": {"isomer_shift_mm_per_s": 1.57, "quadrupole_splitting_mm_per_s": -0.7, "Vzz_1e21_V_per_m2": 8.28, "asymmetry": 0.35, "Vzz_axis": "at right angles to c"}}}, "structure": {"origin_choice": 2, "cell": {"a": 8.144, "c": 19.582}, "sites": [["K", "4c", 0.25, 0.25, 0.0242], ["K", "4c", 0.25, 0.25, 0.324], ["Zn", "4b", 0.75, 0.25, 0], ["Sn", "8e", 0.75, 0.25, 0.1613], ["Se", "8f", 0.0838, 0.9162, 0.25], ["Se", "16g", 0.0701, 0.5924, 0.0806]], "relaxed_in": "r²SCAN+rVV10", "starting_structure": "a measured one from the Crystallography Open Database"}, "ground_state": {"method": "r²SCAN+rVV10", "program": "dft", "energy_above_hull_meV_per_atom": 0, "magnetic_order": "none"}, "notes_on_the_results": {"notes": ["By Löwdin's projections, Sn's valence shell holds 1.25 s and 2.06 p electrons, of which the p orbital along the axis of Vzz holds 0.67 electrons, and the two across it 0.70 each on average. These counts move charge from anions to cations, so they compare only between sites with like neighbours, and to about 0.03 electron. In our tests an imbalance of under 0.2 electron followed the gradient poorly. In a few test crystals an s electron was worth about +3.6 mm/s of shift, and a p electron −0.4."]}, "run_times": {"this_property": ["r²SCAN+rVV10 single point with electric field gradients (44 atoms, 32 k-points): 81 s on 16 vCPUs (Intel Xeon).", "r²SCAN+rVV10 single point (44 atoms, 32 k-points): 51 s on 16 vCPUs (AMD EPYC).", "Together these used 35 vCPU-minutes."]}}